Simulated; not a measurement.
{"formula": "Sc3P2", "space_group": "Pnma", "property": "magnetic moments under pressure", "method": {"name": "r²SCAN, from cells of slightly less and more volume with the shape and atoms relaxed, at 0 K", "program": "dft", "known_error": "In our tests of r²SCAN on three strongly magnetic metals, the net moment's fall with pressure was within 12% of the measured one in two of them, but three times too small in YFe₂, and in 29 crystals whose d ln m/d ln V was 1 or more, another meta-GGA found no magnetic order in half, and typically differed by a factor of two in the rest."}, "caution": "Some of these results are doubtful; see the notes after them.", "structure": {"cell": {"a": 10.166, "b": 3.724, "c": 10.05}, "sites": [["Sc", "4c", 0.0463, 0.25, 0.133], ["Sc", "4c", 0.2241, 0.25, 0.8006], ["Sc", "4c", 0.3743, 0.25, 0.0622], ["P", "4c", 0.3137, 0.25, 0.4979], ["P", "4c", 0.4886, 0.25, 0.8204]], "relaxed_in": "r²SCAN", "starting_structure": "a calculated one from the Materials Project"}, "values": {"log_moment_slope_with_log_volume": -1.21, "hydrostatic_bulk_modulus_GPa": 99.3}, "ground_state": {"method": "r²SCAN", "program": "dft", "energy_above_hull_meV_per_atom": 19, "magnetic_order": "ferromagnetic", "kind_of_order_is_decided_in_this_method": false}, "notes_on_the_results": {"notes": ["With 2% less and more volume (steps of 0.02 in ln V), and the shape and atoms relaxed, in the same magnetic order, the pressure changes by +2.06 and −1.91 GPa, which is a bulk modulus of 99.3 GPa. Each 1% of volume changes a by 0.26%, b by 0.32% and c by 0.42%.", "The integral of the spin density's size, which is 0.18 μB per atom, changes by +2.68% when squeezed and by −2.16% when stretched, so d ln m/d ln V is −1.21. The net moment changes by +0.026 and −0.022 μB per formula unit.", "Its elastic constants didn't settle whether the structure is mechanically stable, and these results are for it with its symmetry kept.", "The remaining notes are on the crystal's structure and ground state.", "The crystal lies 19 meV per atom above another structure of this formula, one from the Materials Project in space group Pnma too but with its atoms arranged differently.", "The magnetic order is undecided, since the lowest states are too close to rank with confidence. DFT often gives a metal weak moments that the real one lacks, so this one's may not be real."]}, "run_times": {"this_property": ["r²SCAN relaxation in a fixed cell, 6 runs (20 atoms, 240 k-points, spin-polarised): from 90 s (3 steps) to 3.3 min (4 steps) on 16 vCPUs (AMD EPYC), summing to 12 min."]}}